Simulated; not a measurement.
{"formula": "Mg5TiPd6", "space_group": "Cmmm", "property": "Bader charges", "method": {"name": "r²SCAN, with Bader's analysis of the density", "program": "our DFT code", "known_error": "In our tests on over 100 crystals, our DFT code's and VASP's mean charges of an element differed by 0.01 e in the median, and by about 0.3 e at most, in perchlorates, where our DFT code's match a calculation with all the electrons."}, "notes": ["Sites are numbered by element in the order of the structure's list, and are given only where an element's atoms differ by 0.05 e or more.", "A Bader charge is not an oxidation state: in a salt it's usually smaller, and in an alloy it also counts how the atoms share the space.", "Our own script averages the atoms' charges, and gives any maximum of the density on a bond between two like atoms of a non-metal or metalloid to those atoms.", "Electrons between the atoms, as in an electride, count as an atom's unless the density has a maximum there."], "values": {"mean_charges_e": {"Mg": 1.58, "Ti": 1.5, "Pd": -1.57}, "charges_of_unlike_sites_e": {"Pd1": -1.48, "Pd2": -1.61}, "mean_basin_volumes_Å3": {"Mg": 5.5, "Ti": 10.1, "Pd": 25.2}}, "structure": {"cell": {"a": 4.51, "b": 13.554, "c": 6.177}, "sites": [["Mg", "2a", 0, 0, 0], ["Mg", "4i", 0, 0.3337, 0], ["Mg", "4j", 0, 0.3303, 0.5], ["Ti", "2d", 0, 0, 0.5], ["Pd", "4l", 0, 0.5, 0.2592], ["Pd", "8n", 0, 0.1615, 0.2511]], "relaxed_in": "r²SCAN", "starting_structure": "a calculated one from the Alexandria database"}, "ground_state": {"method": "r²SCAN", "program": "our DFT code", "energy_above_hull_meV_per_atom": 5, "magnetic_order": "none"}, "run_times": {"this_property": ["Our DFT code, r²SCAN single point with Bader charges (12 atoms, 480 k-points): 14 s on 16 vCPUs (AMD EPYC)."]}}